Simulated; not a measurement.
{"material": "amorphous SiO₂/largely crystalline HfO₂ with an oxide layer of 50% Gd and 50% Sm, at 3.6×10¹⁴ cations/cm²", "family": "thinner and thicker dipole layers between amorphous silica and largely crystalline hafnia", "design": {"dopant": "Sm", "codopant": "Gd", "share": 50, "cations": 4}, "added_cations_1e14_per_cm2": {"Gd": 1.81, "Sm": 1.81}, "method": "Learned potentials made this structure. NEP89 quenched the two films, and PET-MAD relaxed them, and then, with every mass set to 25 u, melted the middle of the stack at 5000 K, held it at 3200 K for 4.5 ps, cooled it to 1400 K in 9 ps and then to 100 K, and relaxed it. r²SCAN in VASP at 420 eV (PAW, Γ point, dipole correction) then relaxed it for up to 12 steps, towards 0.12 eV/Å. Atoms tagged 0 stayed where the potentials put them, and those tagged 2 moved as one body. A threshold shift is the vacuum step of a blank, which is the same stack with a layer of HfO₂, less this stack's. The learned potential is poor for open 4f shells, so it melted Y in place of Gd, and only the DFT relaxation tells the two apart. There Gd is trivalent, with its 4f electrons held in the core, so their levels are left out of the gap. The learned potential is poor for open 4f shells, so it melted Y in place of Sm, and only the DFT relaxation tells the two apart. There Sm is trivalent, with its 4f electrons held in the core, so their levels are left out of the gap. Our DFT code has no PAW file of Eu, Gd or Yb with 4f in the core, so VASP calculated these cells. The undoped ones are our DFT code's. The blank's layer has as many cations as this one. What HSE06 adds to the blank is taken from a blank with eight. No cell was tested for whether bonds still join the silica to the hafnia.", "check_against_measurements": "At this dose the method failed its check. With La, Al and Y, mean shifts from the blank were 0.165 V off, where predicting no shift gives 0.166, though the three came out in the measured order. From the stack with no layer, which wasn't the check's zero, they were 0.05 V off. The measured values were interpolated or scaled from other doses, and the other elements and quantities are unchecked at this one. Measured with Gd alone, in other stacks: about −0.35 V from a cap of unknown dose, though +0.11 V without the gate's silicon overlayer (Caraveo-Frescas et al., Applied Physics Letters, 2012). No measured shift was compared for Sm.", "limits": "There is no silicon channel, gate metal or fixed charge, and the layer was put at the interface by hand. The potentials have no explicit long-range electrostatics. PET-MAD's energies favour large dipoles more than r²SCAN's do, so it probably exaggerates differences between layers. The slab's free faces can set its gap. The melt's height is fixed by an assumed volume for each oxide, which the added thickness mostly repeats.", "note": "This is one small glass. Its step scatters from glass to glass by 0.6 to 1.2 V, depending on the layer, so only the mean of many is a prediction. A state's shares are of its weight inside VASP's PAW spheres, and another division would give other shares.", "caution": "Some of these results are doubtful; see the notes after them.", "zero_of_the_shifts": "The blank only adds HfO₂ to HfO₂, which should shift nothing, yet its vacuum step lies 0.21 ± 0.05 V from that of the stack with no layer, for an unknown cause. So the zero of these shifts is unsure by about that much, and those from the blank were mostly more negative than the measured ones.", "threshold_shift_of_all_cells_V": {"mean": -0.301, "standard_error": 0.076, "cells": 128, "mean_from_the_stack_with_no_layer": -0.088}, "r2SCAN": {"vacuum_step_hafnia_less_silica_eV": -0.804, "slab_gap_eV": 4.597, "highest_filled_state_shares": {"O": 0.95, "Si": 0.0, "Hf": 0.05, "Sm": 0.0, "Gd": 0.0}, "lowest_empty_state_shares": {"O": 0.15, "Si": 0.0, "Hf": 0.85, "Sm": 0.0, "Gd": 0.0}, "threshold_shift_V": -1.065, "largest_force_left_eV_per_angstrom": 0.443, "dopants": {"Gd": {"effective_coordination_number": 5.22, "oxygen_bond_angstrom": 2.305, "share_of_its_oxygens_on_Si": 0.55, "share_of_its_oxygens_on_Hf": 0.64}, "Sm": {"effective_coordination_number": 5.19, "oxygen_bond_angstrom": 2.307, "share_of_its_oxygens_on_Si": 0.73, "share_of_its_oxygens_on_Hf": 0.27}}, "Si_O_Si_bridges": 42, "oxygens_on_one_Si": 11, "O_O_bonds": 0}, "structure_from_the_learned_potentials": {"cell_angstrom": [10.5, 10.5, 28.0], "elements": "O O O O Si O O Si Si Si O O Si O O O O Si Si O O O O O Si Si O Si O O O O O Si Si Si O Si Si Si Si O O O O O O Si O O O O O O O O O O Si Si Si O O Si O O Si O O O Si O O O Hf O O Hf O O O Hf O O Hf O Hf Hf O O O O Hf Hf Hf O O O Hf Hf O O O O O O O Hf Hf Hf Hf O O Hf Hf O O O O Hf O O Hf Hf O Hf O Hf O O O Hf O O O O O O Hf O O O O O Sm O Gd Sm O O O O Gd O", "tags": "0100101111100111011011101001101010000000011100100110101000010000011011102121121212222122211211122112222222111111122211111211211212121212222212111111111111", "positions_angstrom": [[6.782, 2.084, 7.535], [9.236, 10.031, 15.175], [2.41, 1.189, 8.333], [6.141, 0.869, 5.296], [3.048, 7.744, 12.736], [6.708, 7.78, 6.564], [3.428, 9.0, 11.787], [0.966, 1.141, 12.964], [0.466, 6.326, 11.668], [5.875, 6.857, 14.044], [2.017, 2.45, 12.901], [4.824, 8.987, 5.417], [7.979, 6.825, 6.982], [1.255, 0.054, 11.708], [4.752, 5.7, 10.3], [8.579, 5.134, 10.124], [10.348, 5.186, 8.218], [2.896, 2.06, 9.623], [9.385, 6.18, 9.218], [9.706, 1.882, 7.938], [1.617, 2.819, 10.351], [7.332, 6.784, 13.297], [8.465, 4.385, 13.315], [5.014, 4.557, 7.733], [2.527, 10.012, 10.853], [10.426, 5.354, 6.602], [1.465, 5.712, 6.15], [1.857, 3.581, 11.783], [2.085, 9.281, 9.458], [2.702, 5.34, 8.428], [10.067, 1.876, 12.712], [10.083, 3.88, 6.046], [10.433, 6.906, 10.263], [9.359, 0.531, 8.772], [7.016, 2.098, 5.923], [4.957, 0.007, 6.024], [5.346, 5.989, 5.474], [6.513, 0.741, 8.392], [1.21, 9.049, 8.056], [5.143, 7.518, 6.084], [9.977, 2.309, 6.392], [4.498, 6.688, 12.803], [7.328, 2.213, 12.008], [3.114, 4.55, 11.919], [9.336, 6.486, 6.107], [7.905, 10.429, 8.411], [3.434, 0.848, 10.559], [2.366, 6.455, 7.301], [0.948, 1.643, 6.057], [5.804, 5.652, 15.124], [6.287, 0.96, 9.983], [7.331, 5.355, 7.171], [0.575, 4.651, 11.782], [8.602, 1.874, 5.583], [3.934, 3.295, 9.508], [1.222, 7.476, 7.846], [6.362, 3.542, 5.522], [3.753, 7.246, 6.947], [2.174, 0.802, 6.737], [4.556, 5.23, 11.862], [5.979, 4.816, 6.452], [10.334, 9.829, 8.331], [5.356, 10.391, 7.622], [4.13, 4.898, 9.049], [1.809, 9.721, 6.708], [9.941, 6.707, 12.871], [7.453, 0.824, 11.148], [3.577, 0.885, 5.916], [8.963, 1.076, 10.31], [1.95, 6.903, 11.87], [8.7, 5.947, 13.68], [8.545, 7.534, 8.302], [7.567, 5.72, 20.878], [2.483, 7.957, 14.182], [2.315, 6.839, 21.174], [2.236, 7.126, 19.06], [9.067, 4.354, 18.29], [9.317, 1.587, 21.176], [0.776, 9.845, 16.921], [7.565, 8.246, 20.686], [3.94, 7.208, 17.102], [4.065, 4.255, 22.274], [4.057, 2.998, 20.691], [5.815, 8.211, 22.637], [2.315, 1.59, 21.176], [5.662, 8.325, 14.564], [5.817, 6.837, 21.169], [4.064, 9.504, 22.272], [2.318, 5.405, 22.704], [4.012, 9.989, 16.984], [0.517, 1.819, 17.074], [0.562, 8.245, 20.688], [7.46, 8.478, 18.488], [2.334, 0.659, 17.41], [4.072, 3.28, 18.511], [5.818, 5.403, 22.698], [0.563, 2.996, 20.693], [5.799, 9.671, 18.764], [5.736, 0.651, 17.11], [5.816, 1.588, 21.174], [9.316, 2.96, 22.646], [2.313, 8.212, 22.644], [5.815, 0.152, 22.701], [2.316, 0.154, 22.702], [4.065, 0.473, 20.882], [7.565, 2.995, 20.69], [6.028, 4.334, 18.281], [9.474, 6.015, 17.18], [7.602, 3.013, 18.611], [0.487, 3.222, 18.507], [4.072, 8.604, 18.572], [3.912, 4.71, 17.021], [7.51, 6.88, 17.19], [0.565, 9.501, 22.273], [7.566, 9.5, 22.271], [9.316, 0.15, 22.702], [0.66, 7.281, 16.929], [2.313, 9.696, 18.878], [5.728, 7.126, 19.002], [9.296, 0.437, 16.964], [9.442, 7.109, 18.975], [7.566, 0.471, 20.884], [2.298, 5.832, 17.503], [5.587, 5.99, 17.174], [9.315, 8.209, 22.64], [0.582, 8.541, 18.584], [0.645, 4.728, 17.028], [7.567, 4.254, 22.271], [5.788, 1.851, 18.938], [9.314, 5.403, 22.7], [6.138, 1.167, 15.02], [0.566, 4.252, 22.277], [2.287, 4.363, 18.9], [5.814, 2.963, 22.642], [7.3, 9.782, 16.827], [0.566, 0.469, 20.883], [0.568, 5.718, 20.884], [2.314, 2.962, 22.648], [9.318, 6.837, 21.171], [4.057, 8.248, 20.688], [9.345, 1.891, 19.086], [4.065, 5.722, 20.883], [7.73, 1.858, 16.999], [9.266, 9.605, 18.504], [7.17, 9.859, 14.315], [7.392, 10.105, 12.148], [0.678, 8.903, 14.957], [9.126, 3.343, 11.383], [3.974, 1.971, 17.02], [1.303, 0.317, 14.295], [9.129, 6.118, 15.215], [2.306, 1.88, 19.019], [6.677, 3.085, 13.878], [5.634, 4.367, 12.581]]}, "structure_after_r2SCAN": {"cell_angstrom": [10.5, 10.5, 28.0], "elements": "O O O O Si O O Si Si Si O O Si O O O O Si Si O O O O O Si Si O Si O O O O O Si Si Si O Si Si Si Si O O O O O O Si O O O O O O O O O O Si Si Si O O Si O O Si O O O Si O O O Hf O O Hf O O O Hf O O Hf O Hf Hf O O O O Hf Hf Hf O O O Hf Hf O O O O O O O Hf Hf Hf Hf O O Hf Hf O O O O Hf O O Hf Hf O Hf O Hf O O O Hf O O O O O O Hf O O O O O Sm O Gd Sm O O O O Gd O", "tags": "0100101111100111011011101001101010000000011100100110101000010000011011102121121212222122211211122112222222111111122211111211211212121212222212111111111111", "positions_angstrom": [[6.782, 2.084, 7.535], [8.85, 10.541, 14.712], [2.41, 1.189, 8.333], [6.141, 0.869, 5.296], [2.936, 7.824, 12.713], [6.708, 7.78, 6.564], [3.47, 9.036, 11.776], [1.147, 1.383, 13.014], [0.442, 6.423, 11.527], [5.772, 6.782, 13.81], [2.224, 2.623, 12.806], [4.824, 8.987, 5.417], [7.979, 6.825, 6.982], [1.357, 0.068, 11.955], [4.794, 5.79, 10.202], [8.545, 5.284, 10.112], [10.348, 5.186, 8.218], [2.877, 2.086, 9.611], [9.391, 6.245, 9.171], [9.706, 1.882, 7.938], [1.57, 2.851, 10.281], [7.07, 6.898, 12.828], [8.421, 4.621, 13.273], [5.014, 4.557, 7.733], [2.526, 10.053, 10.898], [10.426, 5.354, 6.602], [1.465, 5.712, 6.15], [1.819, 3.692, 11.671], [2.027, 9.331, 9.512], [2.702, 5.34, 8.428], [10.29, 2.116, 12.625], [10.083, 3.88, 6.046], [10.504, 6.994, 10.097], [9.359, 0.531, 8.772], [7.016, 2.098, 5.923], [4.957, 0.007, 6.024], [5.346, 5.989, 5.474], [6.513, 0.741, 8.392], [1.21, 9.049, 8.056], [5.143, 7.518, 6.084], [9.977, 2.309, 6.392], [4.347, 6.714, 12.742], [7.342, 2.119, 12.137], [3.039, 4.71, 11.658], [9.336, 6.486, 6.107], [7.905, 10.429, 8.411], [3.394, 0.897, 10.583], [2.366, 6.455, 7.301], [0.948, 1.643, 6.057], [5.842, 5.553, 14.87], [6.28, 1.071, 9.954], [7.331, 5.355, 7.171], [0.546, 4.761, 11.704], [8.602, 1.874, 5.583], [3.936, 3.299, 9.502], [1.222, 7.476, 7.846], [6.362, 3.542, 5.522], [3.753, 7.246, 6.947], [2.174, 0.802, 6.737], [4.507, 5.309, 11.738], [5.979, 4.816, 6.452], [10.334, 9.829, 8.331], [5.356, 10.391, 7.622], [4.13, 4.898, 9.049], [1.809, 9.721, 6.708], [9.816, 6.899, 12.583], [7.434, 0.837, 11.12], [3.577, 0.885, 5.916], [8.957, 1.091, 10.304], [1.905, 7.009, 11.777], [8.51, 6.241, 13.349], [8.545, 7.534, 8.302], [7.071, 6.294, 20.291], [2.193, 8.159, 14.059], [1.819, 7.413, 20.588], [1.758, 7.688, 18.504], [8.594, 4.903, 17.791], [8.821, 2.162, 20.589], [0.166, 10.396, 16.481], [7.068, 8.82, 20.099], [3.476, 7.721, 16.604], [3.569, 4.83, 21.688], [3.561, 3.573, 20.105], [5.319, 8.786, 22.051], [1.818, 2.164, 20.589], [5.466, 8.097, 14.658], [5.321, 7.412, 20.583], [3.568, 10.079, 21.686], [1.822, 5.979, 22.118], [3.518, 10.475, 16.404], [0.007, 2.395, 16.462], [0.066, 8.82, 20.102], [6.993, 9.053, 18.007], [1.818, 1.18, 16.675], [3.582, 3.828, 17.918], [5.322, 5.978, 22.112], [0.067, 3.57, 20.107], [5.274, 10.189, 18.205], [5.16, 1.123, 16.609], [5.32, 2.162, 20.588], [8.82, 3.534, 22.06], [1.817, 8.786, 22.057], [5.319, 0.726, 22.114], [1.82, 0.728, 22.116], [3.569, 1.047, 20.296], [7.069, 3.57, 20.104], [5.529, 4.902, 17.796], [9.011, 6.572, 16.752], [7.101, 3.587, 18.005], [0.035, 3.757, 17.921], [3.545, 9.134, 18.021], [3.462, 5.266, 16.449], [7.085, 7.44, 16.773], [0.069, 10.075, 21.686], [7.07, 10.074, 21.685], [8.82, 0.725, 22.116], [0.21, 7.85, 16.429], [1.832, 10.265, 18.248], [5.241, 7.673, 18.461], [8.837, 0.997, 16.521], [8.996, 7.67, 18.464], [7.07, 1.045, 20.298], [1.847, 6.383, 16.946], [5.157, 6.561, 16.663], [8.818, 8.783, 22.054], [0.106, 9.119, 18.077], [0.168, 5.294, 16.507], [7.071, 4.828, 21.684], [5.336, 2.395, 18.352], [8.818, 5.977, 22.114], [5.59, 1.323, 14.596], [0.07, 4.827, 21.691], [1.834, 4.92, 18.323], [5.318, 3.538, 22.056], [6.924, 10.436, 16.441], [0.07, 1.044, 20.296], [0.071, 6.292, 20.298], [1.818, 3.537, 22.061], [8.821, 7.411, 20.584], [3.561, 8.822, 20.102], [8.811, 2.399, 18.454], [3.568, 6.296, 20.297], [7.303, 2.63, 16.236], [8.784, 10.156, 18.076], [6.745, 9.963, 14.054], [7.322, 9.977, 11.901], [0.248, 9.268, 14.567], [9.022, 3.442, 11.352], [3.513, 2.493, 16.446], [1.423, 0.762, 14.491], [8.758, 6.882, 14.806], [1.789, 2.438, 18.366], [6.56, 3.273, 13.997], [5.566, 4.426, 12.443]]}, "notes_on_the_results": {"known_limit": "Where our DFT code holds a lanthanide's 4f shell in the core, it uses pslibrary's PAW files with an added f projector. That projector was set by agreement with VASP, so a repeat in VASP isn't wholly independent. "}, "run_times": ["melt and quench of 2 cells with the learned potential PET-MAD, 64 runs (154 atoms): 2,703 to 4,880 s each on 4 vCPUs (AMD EPYC).", "r²SCAN relaxation in VASP, 128 runs (154 atoms): 825 to 3,685 s each on 16 vCPUs (AMD EPYC, Intel Xeon).", "HSE06 single point in VASP, 4 runs (154 atoms): 1,452 to 1,565 s each on 16 vCPUs (AMD EPYC)."]}